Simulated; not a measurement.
{"formula": "Ca2Zn3AlGe4", "space_group": "P-4m2", "property": "optical response and colour of a metal", "method": {"name": "r²SCAN", "program": "dft", "known_error": "In our tests on 21 metals, its reflectance near 633 nm missed the measured one by 4 percentage points in the median, but by 19 to 28 in copper, TiN and AuAl₂, and in an earlier test by 38 in VN."}, "notes": ["The spectrum is that of independent particles, without local fields or spin–orbit coupling. The free electrons' damping isn't calculated, but taken as 0.1 eV. The transitions between bands are smeared by 0.1 eV, and their lifetimes, which would smooth peaks and dips, are left out.", "A reflectance is a flat surface's at normal incidence, and the colour is that of its mirror reflection in daylight. They and ε are means over polarisations. The film is free-standing and has that mean ε, and the sunlight is AM1.5G. The sphere is far smaller than the wavelength, and a value for a range is a mean over photon energy. The dip is the lowest clear local minimum from 390 to 750 nm, and its place is only rough.", "The lowest plasmon is taken as the first energy at which ε₁ rises through zero with an ε₂ under 2, or under 5 if that zero is sharp. The strongest peak of energy loss can lie far higher. Over 8 eV ε₁ often grazes zero, so the plasmon can be many eV wide, and another zero could have counted. Its energy hasn't been tested against measurement."], "structure": {"cell": {"a": 4.328, "c": 10.417}, "sites": [["Ca", "2g", 0, 0.5, 0.262], ["Zn", "1a", 0, 0, 0], ["Zn", "2g", 0, 0.5, 0.6306], ["Al", "1b", 0.5, 0.5, 0], ["Ge", "1c", 0.5, 0.5, 0.5], ["Ge", "1d", 0, 0, 0.5], ["Ge", "2g", 0, 0.5, 0.8639]], "relaxed_in": "r²SCAN", "starting_structure": "a calculated one from the Alexandria database"}, "values": {"unscreened_plasma_energy_of_free_electrons_eV": 5.1, "least_unscreened_plasma_energy_over_polarisations_eV": 0.96, "polarisation_of_plasmon_and_onset": "across c", "lowest_plasmon_eV": 14.12, "interband_onset_eV": null, "reflectance_percent": {"450 nm": 56, "550 nm": 52, "633 nm": 50, "650 nm": 49}, "permittivity_at_633_nm": {"ε1": 14, "ε2": 20}, "dip_in_reflectance": {"wavelength_nm": 700, "reflectance_percent": 47}, "interband_ε2": {"0.5 eV": 20, "0.75 eV": 14, "1 eV": 11, "1.25 eV": 11, "1.5 eV": 11, "2 eV": 21, "3 eV": 24, "5 eV": 7.0}, "colour_CIELAB": {"L*": 77, "a*": 0, "b*": -4, "C*": 4}, "sunlight_absorbed_by_an_opaque_piece_percent": 42, "daylight_through_a_10_nm_film_percent": 19, "width_of_hyperbolic_range_eV": 0.96, "absorption_of_a_small_sphere_in_water_um2_per_um3": {"400 to 700 nm": 10, "700 to 1350 nm": 5.9}, "mean_interband_ε2_from_800_to_2500_nm": 13}, "ground_state": {"method": "r²SCAN", "program": "dft", "energy_above_hull_meV_per_atom": 59, "magnetic_order": "none"}, "notes_on_the_results": {"notes": ["The free electrons' plasma energy is 5.10 eV (6.2 across c and 1.0 along c). The plasmon is given for light polarised across c, where the crystal conducts best. That polarisation's ε₁ first rises through zero at 1.67 eV, but with an ε₂ of 13 that is too damped to count as a plasmon. The lowest zero that is sharp, or has little loss, is the plasmon at 14.12 eV.", "Up to 8 eV, the mean ε₂ of the transitions between bands has a local peak of 26 at 2.8 eV. For light polarised across c, the ε₂ of the transitions between bands is already over 1 at 0.3 eV, the lowest energy that is looked at, so no onset is given. A clear window, in which it stays under 1 just above the plasmon, is looked for only where the plasmon lies under 5 eV.", "At 633 nm, depending on the polarisation, it reflects 47% across c and 56% along c, a contrast of 8 points by the unrounded values.", "The absorption of a small sphere of it in water has no strong, clear peak between 0.5 and 5 eV, but rises to 64 μm² per μm³ by 5 eV. The sphere's plasmon needs ε₁ near −3.5 and a small ε₂.", "From 0.3 eV, the lowest energy that is looked at, to 1.26 eV the crystal is hyperbolic: ε₁ is negative for one polarisation and positive for another, and in both larger in size than ε₂. The loss matters least at 0.52 eV, where ε is −146 + 53i across c and 22 + 2.8i along c. Its upper end is set by the negative ε₁, and just beyond it ε is −13 + 13i across c."]}, "run_times": {"this_property": ["r²SCAN single point with independent-particle optics (10 atoms, 294 k-points, 147-point k-mesh for the optics, 126 bands, k·p interpolation between the k-points): 80 s on 4 vCPUs (AMD EPYC)."]}}